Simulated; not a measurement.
{"formula": "NbRhTe4", "space_group": "Pmn2_1", "property": "electric field gradients and quadrupole couplings", "method": {"name": "r²SCAN+rVV10", "program": "dft", "known_error": "In our tests on 74 crystals, 83 quadrupole couplings of various elements lay typically 10% from the measured ones, and within 25% four times in five, though small ones can be far off."}, "notes": ["The gradients are for atoms at rest. Vzz is the tensor's principal value of largest size. A coupling is the size of eQVzz/h, for the isotope's tabulated quadrupole moment Q (Stone, IAEA, INDC(NDS)-0833, 2021). A site's number counts its element's sites in the structure's order.", "Spin–orbit coupling is left out, which can move the gradients at and beside Te. In our tests it moved some heavy elements' by next to nothing, and Bi's in Bi₂Se₃ by over half."], "values": {"sites": {"Rh1": {"Vzz_1e21_V_per_m2": 3.14, "asymmetry": 0.12}, "Rh2": {"Vzz_1e21_V_per_m2": 3.99, "asymmetry": 0.21}, "Nb1": {"Vzz_1e21_V_per_m2": -7.01, "asymmetry": 0.66, "Vzz_axis": "at 30° to its shortest bond (to Te)", "isotope": "93Nb", "quadrupole_coupling_size_MHz": 54.2, "highest_NQR_line_MHz": 8.71}, "Nb2": {"Vzz_1e21_V_per_m2": -7.16, "asymmetry": 0.73, "Vzz_axis": "at 29° to its shortest bond (to Te)", "isotope": "93Nb", "quadrupole_coupling_size_MHz": 55.4, "highest_NQR_line_MHz": 8.82}, "Te1": {"Vzz_1e21_V_per_m2": -11.8, "asymmetry": 0.48}, "Te2": {"Vzz_1e21_V_per_m2": 26.0, "asymmetry": 0.59}, "Te3": {"Vzz_1e21_V_per_m2": 11.3, "asymmetry": 0.27}, "Te4": {"Vzz_1e21_V_per_m2": 25.3, "asymmetry": 0.52}, "Te5": {"Vzz_1e21_V_per_m2": 12.3, "asymmetry": 0.58}, "Te6": {"Vzz_1e21_V_per_m2": -31.5, "asymmetry": 0.05}, "Te7": {"Vzz_1e21_V_per_m2": -12.7, "asymmetry": 0.61}, "Te8": {"Vzz_1e21_V_per_m2": -30.9, "asymmetry": 0.07}}}, "structure": {"cell": {"a": 3.77, "b": 12.719, "c": 13.228}, "sites": [["Rh", "2a", 0, 0.034, 0], ["Rh", "2a", 0, 0.2513, 0.4927], ["Nb", "2a", 0, 0.5541, 1.004], ["Nb", "2a", 0, 0.7688, 0.4921], ["Te", "2a", 0, 0.0654, 0.3979], ["Te", "2a", 0, 0.1744, 0.849], ["Te", "2a", 0, 0.3515, 0.1077], ["Te", "2a", 0, 0.3896, 0.6468], ["Te", "2a", 0, 0.5665, 0.3913], ["Te", "2a", 0, 0.6933, 0.8551], ["Te", "2a", 0, 0.8481, 0.0941], ["Te", "2a", 0, 0.9116, 0.6378]], "relaxed_in": "r²SCAN+rVV10", "starting_structure": "a guess, made by putting other elements into another crystal's structure, and relaxing or resizing it with learned potentials"}, "ground_state": {"method": "r²SCAN+rVV10", "program": "dft", "energy_above_hull_meV_per_atom": 0, "magnetic_order": "none"}, "notes_on_the_results": {"notes": ["By Löwdin's projections, Nb1's d orbitals hold 4.29 electrons, and dxy + dx²−y² − (dxz + dyz)/2 − dz² is −0.23, with z along the axis of Vzz; Nb2's d orbitals hold 4.28 electrons, and dxy + dx²−y² − (dxz + dyz)/2 − dz² is −0.23, with z along the axis of Vzz. These counts move charge from anions to cations, so they compare only between sites with like neighbours, and to about 0.03 electron. A positive imbalance makes Vzz more positive, but uneven p orbitals, which aren't counted, often outweigh it.", "At Rh1, Rh2, Te1, Te2, Te3, Te4, Te5, Te6, Te7 and Te8, a coarser mesh of k-points may change the gradient by up to a quarter, or by 0.04 × 10²¹ V/m² where it is small."]}, "run_times": {"this_property": ["r²SCAN+rVV10 single point with electric field gradients, 2 runs (24 atoms): 1.8 min (144 k-points) and 1.9 min (312 k-points) on 16 vCPUs (Intel Xeon).", "r²SCAN+rVV10 single point (24 atoms, 144 k-points): 2.4 min on 16 vCPUs (Intel Xeon).", "Together these used 97 vCPU-minutes."]}}